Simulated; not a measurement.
{"formula": "Ca6InN5", "space_group": "P6_3/mcm", "property": "band gap under pressure", "method": {"name": "r²SCAN, from cells of slightly less and more volume with the shape and atoms relaxed, at 0 K", "program": "dft", "known_error": "In our tests of r²SCAN on nine mostly stiff crystals without moments, the gap's dE/d ln V was on average 1.0 eV from the measured one and its dE/dP 7 meV per GPa, though a soft crystal's error per GPa can be many times that."}, "caution": "Some of these results are doubtful; see the notes after them.", "values": {"gap_slope_with_pressure_meV_per_GPa": -9.9, "gap_slope_with_log_volume_eV": 0.67, "least_direct_gap_slope_with_log_volume_eV": 0.67, "hydrostatic_bulk_modulus_GPa": 68.3}, "structure": {"cell": {"a": 6.464, "c": 12.29}, "sites": [["Ca", "12k", 0.4187, 0, 0.121], ["In", "2a", 0, 0, 0.25], ["N", "4d", "1/3", "2/3", 0], ["N", "6g", 0.6831, 0, 0.25]], "relaxed_in": "r²SCAN", "starting_structure": "a guess, made by putting other elements into another crystal's structure, and relaxing or resizing it with learned potentials"}, "ground_state": {"method": "r²SCAN", "program": "dft", "energy_above_hull_meV_per_atom": 70, "band_gap_eV": 0.97, "magnetic_order": "none"}, "notes_on_the_results": {"notes": ["With 2% less and more volume (steps of 0.02 in ln V), and the shape and atoms relaxed, the pressure changes by +1.42 and −1.31 GPa, which is a bulk modulus of 68.3 GPa. Each 1% of volume changes a by 0.32% and c by 0.36%.", "The r²SCAN gap changes by −14 meV when squeezed and by +13 meV when stretched, so dE/d ln V is 0.67 eV and dE/dP is −9.9 meV per GPa.", "The gap stays direct, so the least direct gap has nearly the same slope.", "In this method a strain lowers the structure's energy, so it is mechanically unstable, and these results are for it with its symmetry kept.", "A slope of under 1 eV in the volume is within the method's error, so even its sign is unsure.", "The remaining notes are on the crystal's structure and ground state.", "At its size, the gap in r²SCAN is typically 20 to 40% too narrow, by our tests, and can be under half the real one."]}, "run_times": {"this_property": ["r²SCAN relaxation in a fixed cell, 5 runs (24 atoms, 108 k-points): from 9 s (1 step) to 21 s (4 steps) on 16 vCPUs, summing to 68 s.", "r²SCAN single point with band energies, 3 runs (24 atoms, 75 k-points, bands at 34 k-points): 10 to 11 s each on 16 vCPUs (AMD EPYC), summing to 31 s.", "Together these used 26 vCPU-minutes."]}}